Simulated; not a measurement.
{"material": "amorphous SiO₂/largely crystalline HfO₂ with an oxide layer of 75% Ti and 25% Te", "family": "dipole layers between amorphous silica and largely crystalline hafnia", "design": {"dopant": "Ti", "codopant": "Te", "share": 25}, "added_cations_1e14_per_cm2": {"Te": 1.81, "Ti": 5.44}, "method": "Learned potentials made this structure. NEP89 quenched the two films, and PET-MAD relaxed them, and then, with every mass set to 25 u, melted the middle of the stack at 5000 K, held it at 3200 K for 4.5 ps, cooled it to 1400 K in 9 ps and then to 100 K, and relaxed it. r²SCAN at 500 eV (PAW, Γ point, dipole correction) then relaxed it for up to 12 steps, towards 0.12 eV/Å. Atoms tagged 0 stayed where the potentials put them, and those tagged 2 moved as one body. The undoped stacks' and crystalline oxides' values were calculated beforehand in the DFT code, with the same PAW files. A threshold shift is the vacuum step of a blank, which is the same stack with a layer of HfO₂, less this stack's.", "check_against_measurements": "This method missed its check: for six elements, differences between mean shifts were 0.32 V off, where 0.25 was allowed and predicting no change gives 0.44. That supports a large change's direction, and not its size. The other quantities are unchecked. No measured shift was compared for Te. Measured with Ti alone, in other stacks: about +0.25 V for 1 nm of its oxide (Maeng et al., Applied Physics Letters 96, 082905, 2010).", "limits": "There is no silicon channel, gate metal or fixed charge, and the layer was put at the interface by hand. The potentials have no explicit long-range electrostatics. PET-MAD's energies favour large dipoles more than r²SCAN's do, so it probably exaggerates differences between layers. The slab's free faces can set its gap. The melt's height is fixed by an assumed volume for each oxide, which the added thickness mostly repeats.", "note": "This is one small glass. Its step scatters from glass to glass by 0.6 to 1.2 V, depending on the layer, so only the mean of many is a prediction. A state's shares are as the DFT code divides it among the atoms, and another division would give other shares.", "zero_of_the_shifts": "The blank only adds HfO₂ to HfO₂, which should shift nothing, yet its vacuum step lies 0.26 ± 0.05 V from that of the stack with no layer, for an unknown cause. So the zero of these shifts is unsure by about that much, and those from the blank were mostly more negative than the measured ones.", "threshold_shift_of_all_cells_V": {"mean": -0.373, "standard_error": 0.063, "cells": 126, "mean_from_the_stack_with_no_layer": -0.104}, "r2SCAN": {"vacuum_step_hafnia_less_silica_eV": -1.369, "slab_gap_eV": 3.328, "highest_filled_state_shares": {"O": 0.94, "Si": 0.0, "Hf": 0.06, "Ti": 0.0, "Te": 0.0}, "lowest_empty_state_shares": {"O": 0.28, "Si": 0.0, "Hf": 0.05, "Ti": 0.59, "Te": 0.09}, "threshold_shift_V": -0.202, "largest_force_left_eV_per_angstrom": 0.087, "dopants": {"Te": {"effective_coordination_number": 3.09, "oxygen_bond_angstrom": 1.906, "share_of_its_oxygens_on_Si": 0.0, "share_of_its_oxygens_on_Hf": 0.5}, "Ti": {"effective_coordination_number": 3.97, "oxygen_bond_angstrom": 1.829, "share_of_its_oxygens_on_Si": 0.46, "share_of_its_oxygens_on_Hf": 0.38}}, "Si_O_Si_bridges": 42, "oxygens_on_one_Si": 12, "O_O_bonds": 0}, "structure_from_the_learned_potentials": {"cell_angstrom": [10.5, 10.5, 29.0], "elements": "O Si Si O O Si Si O O Si O O O O O O Si Si O O O O O Si O O O O O Si O O Si Si Si O O O O O Si O Si O O Si O Si O O O O O O Si Si Si O Si O Si O O O O O Si Si Si O O O O O O O Hf O O Hf Hf O Hf O Hf O O Hf O O O Hf O O Hf O Hf O O Hf O O O O Hf O O O Hf Hf O O O Hf O Hf O Hf O O O Hf O Hf O Hf O O O Hf O O Hf O O Hf O Hf O O O Hf O O Ti Ti O O O Te O O Ti O O O O Ti O O Ti O Ti Te O O O O", "tags": "011101101001001000001100111100000101100011010011010001100011010011011000122121121211212112122221111211222212211222212111211221121211122122112122111111111111111111111111", "positions_angstrom": [[3.617, 1.126, 7.272], [9.554, 0.929, 11.979], [6.288, 9.603, 9.862], [7.318, 0.301, 9.433], [2.63, 7.328, 5.446], [6.883, 5.385, 11.438], [10.387, 1.934, 14.577], [6.095, 4.151, 5.683], [9.092, 7.321, 12.798], [1.507, 3.139, 6.068], [9.418, 0.23, 5.9], [1.857, 8.012, 9.912], [2.141, 4.634, 5.83], [0.182, 6.115, 5.892], [5.765, 2.552, 10.012], [10.441, 2.784, 5.736], [6.279, 2.517, 5.873], [1.749, 6.162, 6.222], [7.219, 9.412, 6.751], [8.988, 1.961, 7.822], [6.021, 2.924, 13.925], [8.046, 1.335, 12.467], [2.459, 2.173, 5.172], [8.832, 9.543, 6.852], [7.606, 4.083, 12.048], [4.561, 7.631, 11.376], [9.575, 8.146, 10.461], [2.803, 5.83, 11.013], [9.32, 8.074, 6.456], [2.61, 7.685, 8.541], [4.846, 8.746, 6.213], [6.202, 2.205, 7.472], [6.778, 5.261, 6.673], [10.031, 8.352, 12.01], [9.443, 6.507, 6.828], [9.638, 1.205, 10.372], [4.926, 10.453, 10.11], [1.699, 2.822, 7.663], [9.465, 6.393, 8.459], [7.808, 2.2, 5.421], [1.515, 6.812, 10.987], [5.444, 5.28, 10.625], [3.26, 8.761, 5.989], [0.228, 5.873, 10.644], [5.09, 1.649, 5.156], [9.194, 1.832, 6.198], [3.139, 1.733, 9.841], [4.674, 2.029, 13.711], [9.324, 9.931, 8.351], [7.96, 6.025, 10.441], [3.969, 6.852, 8.855], [2.619, 8.9, 7.467], [6.53, 4.688, 8.173], [9.91, 9.902, 12.37], [4.61, 1.483, 10.548], [3.077, 2.262, 8.3], [6.088, 8.315, 7.119], [6.265, 6.781, 6.628], [9.394, 6.588, 10.021], [0.055, 1.823, 12.934], [3.602, 1.123, 5.642], [0.164, 0.511, 15.287], [8.343, 5.433, 6.329], [1.749, 6.509, 7.829], [6.474, 4.719, 18.151], [1.064, 7.754, 12.255], [5.746, 3.326, 8.55], [8.809, 0.805, 9.02], [4.244, 6.369, 10.42], [5.972, 8.356, 8.751], [3.092, 10.142, 5.139], [4.138, 3.494, 8.4], [3.423, 7.652, 18.914], [0.19, 7.966, 21.838], [0.239, 9.718, 23.792], [4.904, 0.793, 14.735], [1.605, 9.716, 22.318], [7.332, 6.818, 16.167], [9.271, 9.783, 20.126], [6.854, 2.709, 22.336], [10.363, 7.981, 19.708], [5.442, 0.964, 21.848], [7.681, 6.257, 18.367], [6.6, 2.687, 20.227], [9.445, 4.46, 23.428], [0.945, 8.572, 17.731], [8.298, 9.714, 23.858], [10.25, 4.431, 19.653], [1.053, 4.213, 18.093], [7.965, 4.459, 22.049], [6.258, 6.292, 20.149], [6.854, 6.21, 22.336], [3.04, 9.714, 23.852], [8.299, 6.213, 23.858], [1.604, 2.715, 22.315], [4.107, 9.976, 19.758], [5.141, 8.135, 19.793], [0.783, 3.196, 15.225], [6.43, 8.097, 18.232], [6.857, 9.711, 22.331], [4.062, 1.953, 17.382], [1.365, 2.784, 20.216], [5.484, 2.709, 23.808], [5.438, 4.459, 21.85], [1.604, 6.216, 22.317], [2.72, 7.966, 22.034], [9.068, 6.178, 19.935], [7.968, 7.961, 22.044], [9.444, 7.962, 23.428], [5.407, 4.328, 19.719], [3.567, 4.872, 19.045], [5.439, 7.955, 21.849], [8.298, 2.709, 23.861], [9.446, 0.963, 23.426], [5.484, 6.208, 23.808], [7.878, 9.774, 18.612], [0.188, 4.465, 21.836], [5.397, 1.095, 19.769], [3.393, 2.914, 14.142], [1.322, 9.564, 20.186], [0.241, 2.715, 23.793], [2.617, 2.903, 18.519], [9.38, 2.669, 19.63], [4.187, 4.463, 23.43], [5.483, 9.712, 23.799], [2.395, 6.029, 17.933], [1.171, 6.325, 19.724], [2.722, 0.964, 22.032], [6.24, 0.513, 17.96], [4.187, 7.962, 23.43], [9.842, 7.979, 15.258], [9.203, 5.002, 17.678], [10.487, 1.03, 19.682], [2.718, 4.468, 22.034], [0.24, 6.213, 23.794], [2.545, 9.615, 18.502], [0.193, 0.969, 21.836], [4.188, 0.962, 23.428], [6.576, 9.746, 20.242], [3.511, 7.022, 16.436], [7.971, 0.962, 22.041], [10.048, 9.534, 16.486], [3.041, 2.715, 23.844], [3.041, 6.216, 23.849], [7.709, 2.855, 13.388], [5.855, 8.019, 12.61], [6.552, 6.348, 12.708], [7.894, 9.592, 16.419], [4.09, 2.592, 19.882], [6.397, 8.459, 15.954], [9.153, 5.266, 14.848], [8.99, 8.076, 18.179], [10.217, 4.674, 16.191], [1.664, 1.012, 18.368], [4.54, 8.097, 14.076], [4.527, 1.584, 12.16], [7.114, 8.418, 14.166], [2.495, 4.193, 15.058], [6.746, 8.996, 11.305], [8.884, 2.539, 14.815], [4.853, 0.65, 16.584], [9.482, 0.386, 17.925], [8.614, 6.986, 14.496], [2.865, 7.479, 14.744], [2.934, 5.714, 14.04], [3.69, 9.836, 16.845], [3.109, 4.233, 16.678], [1.114, 5.779, 16.085]]}, "structure_after_r2SCAN": {"cell_angstrom": [10.5, 10.5, 29.0], "elements": "O Si Si O O Si Si O O Si O O O O O O Si Si O O O O O Si O O O O O Si O O Si Si Si O O O O O Si O Si O O Si O Si O O O O O O Si Si Si O Si O Si O O O O O Si Si Si O O O O O O O Hf O O Hf Hf O Hf O Hf O O Hf O O O Hf O O Hf O Hf O O Hf O O O O Hf O O O Hf Hf O O O Hf O Hf O Hf O O O Hf O Hf O Hf O O O Hf O O Hf O O Hf O Hf O O O Hf O O Ti Ti O O O Te O O Ti O O O O Ti O O Ti O Ti Te O O O O", "tags": "011101101001001000001100111100000101100011010011010001100011010011011000122121121211212112122221111211222212211222212111211221121211122122112122111111111111111111111111", "positions_angstrom": [[3.617, 1.126, 7.272], [9.406, 1.092, 11.954], [6.261, 9.626, 9.822], [7.292, 0.31, 9.389], [2.63, 7.328, 5.446], [6.849, 5.578, 11.449], [9.968, 2.443, 14.508], [6.095, 4.151, 5.683], [8.992, 7.653, 12.837], [1.507, 3.139, 6.068], [9.418, 0.23, 5.9], [1.842, 8.038, 9.897], [2.141, 4.634, 5.83], [0.182, 6.115, 5.892], [5.718, 2.549, 10.028], [10.441, 2.784, 5.736], [6.279, 2.517, 5.873], [1.749, 6.162, 6.222], [7.219, 9.412, 6.751], [8.988, 1.961, 7.822], [5.634, 3.206, 13.616], [7.837, 1.336, 12.361], [2.459, 2.173, 5.172], [8.832, 9.543, 6.852], [7.572, 4.238, 11.964], [4.447, 7.743, 11.345], [9.58, 8.262, 10.439], [2.752, 5.894, 11.055], [9.32, 8.074, 6.456], [2.61, 7.685, 8.541], [4.846, 8.746, 6.213], [6.202, 2.205, 7.472], [6.778, 5.261, 6.673], [10.008, 8.548, 11.986], [9.443, 6.507, 6.828], [9.552, 1.312, 10.347], [4.886, 10.455, 10.04], [1.699, 2.822, 7.663], [9.465, 6.393, 8.459], [7.808, 2.2, 5.421], [1.468, 6.889, 11.012], [5.411, 5.385, 10.668], [3.26, 8.761, 5.989], [0.164, 5.966, 10.692], [5.09, 1.649, 5.156], [9.194, 1.832, 6.198], [3.086, 1.73, 9.827], [4.351, 2.218, 13.568], [9.324, 9.931, 8.351], [7.901, 6.243, 10.446], [3.969, 6.852, 8.855], [2.619, 8.9, 7.467], [6.53, 4.688, 8.173], [9.968, 10.116, 12.324], [4.551, 1.464, 10.518], [3.077, 2.262, 8.3], [6.088, 8.315, 7.119], [6.265, 6.781, 6.628], [9.37, 6.699, 10.011], [-0.27, 2.164, 12.897], [3.602, 1.123, 5.642], [-0.204, 1.101, 15.339], [8.343, 5.433, 6.329], [1.749, 6.509, 7.829], [6.016, 5.448, 18.159], [1.012, 7.88, 12.246], [5.746, 3.326, 8.55], [8.788, 0.813, 9.003], [4.185, 6.43, 10.44], [5.972, 8.356, 8.751], [3.092, 10.142, 5.139], [4.138, 3.494, 8.4], [2.91, 8.461, 18.953], [-0.414, 8.781, 21.811], [-0.366, 10.532, 23.766], [4.584, 1.207, 14.817], [1.0, 10.53, 22.291], [6.971, 7.452, 16.168], [8.709, 10.532, 20.106], [6.249, 3.523, 22.309], [9.832, 8.754, 19.715], [4.838, 1.778, 21.821], [7.195, 6.989, 18.336], [6.024, 3.474, 20.178], [8.841, 5.274, 23.401], [0.521, 9.241, 17.801], [7.693, 10.528, 23.831], [9.736, 5.189, 19.637], [0.609, 4.988, 18.071], [7.36, 5.273, 22.022], [5.704, 7.08, 20.13], [6.249, 7.024, 22.309], [2.436, 10.528, 23.825], [7.695, 7.028, 23.831], [1.0, 3.529, 22.288], [3.564, 10.754, 19.808], [4.662, 8.935, 19.762], [0.291, 3.782, 15.064], [5.957, 8.818, 18.193], [6.252, 10.525, 22.305], [3.637, 2.351, 17.846], [0.781, 3.588, 20.179], [4.879, 3.524, 23.782], [4.834, 5.273, 21.823], [0.999, 7.03, 22.291], [2.115, 8.78, 22.007], [8.55, 6.971, 19.929], [7.364, 8.775, 22.018], [8.839, 8.776, 23.401], [4.868, 5.132, 19.699], [3.102, 5.6, 18.769], [4.835, 8.769, 21.822], [7.694, 3.523, 23.834], [8.841, 1.777, 23.4], [4.88, 7.022, 23.782], [7.363, 10.495, 18.563], [-0.416, 5.279, 21.809], [4.806, 1.916, 19.687], [2.979, 3.034, 13.812], [0.76, 10.38, 20.172], [-0.364, 3.529, 23.766], [2.124, 3.627, 18.548], [8.822, 3.456, 19.567], [3.582, 5.277, 23.403], [4.878, 10.526, 23.772], [1.857, 6.938, 18.03], [0.675, 7.091, 19.836], [2.118, 1.778, 22.005], [5.792, 1.188, 17.902], [3.582, 8.776, 23.403], [9.481, 8.623, 15.262], [8.796, 5.775, 17.716], [9.903, 1.804, 19.643], [2.113, 5.282, 22.007], [-0.365, 7.028, 23.767], [2.033, 10.46, 18.548], [-0.412, 1.783, 21.809], [3.584, 1.776, 23.402], [6.029, 10.554, 20.192], [3.22, 7.44, 16.475], [7.366, 1.776, 22.014], [9.59, 10.146, 16.514], [2.437, 3.529, 23.818], [2.437, 7.031, 23.822], [7.345, 2.906, 13.157], [5.712, 8.173, 12.574], [6.508, 6.543, 12.73], [7.451, 10.26, 16.313], [3.51, 3.466, 20.008], [6.034, 9.06, 15.816], [8.882, 5.844, 14.987], [8.533, 8.832, 18.125], [9.984, 5.413, 16.349], [1.086, 1.781, 18.35], [4.352, 8.193, 14.067], [4.372, 1.473, 12.129], [6.84, 8.891, 14.078], [2.148, 4.302, 14.822], [6.695, 9.039, 11.277], [8.408, 2.903, 14.636], [4.379, 1.224, 16.662], [8.972, 1.093, 17.886], [8.347, 7.508, 14.509], [2.618, 7.767, 14.747], [2.551, 5.98, 14.122], [3.252, 10.398, 16.875], [2.576, 4.191, 16.458], [0.713, 6.691, 16.259]]}, "run_times": ["melt and quench of 2 cells with the learned potential PET-MAD, 64 runs (168 atoms): 2,744 to 5,994 s each on 4 vCPUs (AMD EPYC, Intel Xeon).", "r²SCAN relaxation, 128 runs (168 atoms): 97 to 1,153 s each on 16 vCPUs (AMD EPYC, Intel Xeon).", "HSE06 single point, 4 runs (168 atoms): 422 to 689 s each on 16 vCPUs (AMD EPYC, Intel Xeon)."]}